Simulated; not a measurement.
{"formula": "SrMnCuGe2", "space_group": "I-4m2", "property": "surface energy and work function", "of": {"face": "(0 0 1)", "termination": "half a plane of Sr, with Ge at 1.32 Å beneath it as cut"}, "method": {"name": "r²SCAN on a slab", "program": "dft", "known_error": "In our r²SCAN tests on four faces of Fe and Ni, work functions were 0.25 to 1.0 eV too low, and Fe's mean surface energy matched measurement; other magnets' are untested."}, "notes": ["The slab was started in the crystal's magnetic order, and no other was tried at the face.", "The surface stress is rough: in our test on one face of a metal, it went from 0.8 to 1.9 N/m with the mesh and the thickness.", "The moments are sizes, for each element's outermost atoms, however deep those lie. Each is within a sphere whose radius is about 0.4 of its atom's shortest bond, so a change in that bond at the face changes the value by that alone.", "The cut leaves half of one plane on each side, and a face that ends in a whole plane can have very different values.", "The cut breaks 22.0 Sr–Ge (3.30 Å), 11.0 Sr–Cu (3.42 Å), 11.0 Sr–Mn (3.42 Å) and 5.5 Ge–Ge (2.65 Å) bonds per nm², for the two new faces together.", "The slab is bare and stoichiometric. A learned potential (PET-OMat) chose its cut and starting positions, from which r²SCAN relaxed it. A reconstruction may have been missed, and no other thickness was tried.", "The remaining notes are on the crystal's structure and ground state.", "r²SCAN can give a metal moments that are too large, or that the real one lacks, and can choose the wrong order."], "caution": "The crystal's structure or ground state is in some doubt; see the notes after the results.", "structure": {"cell": {"a": 4.269, "c": 10.676}, "sites": [["Sr", "2a", 0, 0, 0], ["Mn", "2c", 0, 0.5, 0.25], ["Cu", "2d", 0, 0.5, 0.75], ["Ge", "4e", 0, 0, 0.376]], "relaxed_in": "r²SCAN", "starting_structure": "a calculated one from the Alexandria database", "slab": {"atoms": 20, "thickness_A": 10.7, "surface_cell": {"a": 6.04, "b": 6.04, "gamma": 90.0}}}, "values": {"surface_energy_J_per_m2": 1.06, "work_function_eV": 2.0, "tensile_surface_stress_averaged_over_directions_N_per_m": 0.5, "outer_atoms_move_out_from_slab_middle_A": {"Sr": -0.3}, "moment_within_spheres_of_topmost_atoms_μB": {"Mn": 3.63}, "their_moment_within_spheres_in_the_crystal_μB": {"Mn": 3.77}}, "ground_state": {"method": "r²SCAN", "program": "dft", "energy_above_hull_meV_per_atom": 12, "magnetic_order": "antiferromagnetic", "kind_of_order_is_decided_in_this_method": false}, "notes_on_the_results": {"notes": ["Another cut of this face gives 1.1 J/m², as the mean of its two sides.", "The remaining notes are on the crystal's structure and ground state.", "The magnetic order is undecided, since the lowest states are too close to rank with confidence."]}, "run_times": {"this_property": ["The learned potential PET-OMat, first guess at the structure, which DFT may not use (10 atoms): 13 s on 4 vCPUs (AMD EPYC).", "The learned potential PET-OMat, screening and relaxations of candidate slabs, 3 runs (at most 96 atoms): from 23 s (1 face) to 3.0 min (13 faces) on 16 vCPUs (AMD EPYC), summing to 4.7 min.", "r²SCAN relaxation in a fixed cell, 5 runs (spin-polarised, cell with vacuum): from 19 s (10 atoms, 81 k-points, 4 steps) to 2.0 min (30 atoms, 36 k-points, 5 steps) on 16 vCPUs (AMD EPYC), summing to 5.7 min.", "r²SCAN single point, 9 runs (spin-polarised): from 31 s (10 atoms, 1,183 k-points) to 2.3 min (40 atoms, 52 k-points, cell with vacuum) on 16 vCPUs, summing to 11 min.", "Together these used 5.6 vCPU-hours.", "These runs were for 5 cuts of its faces together."]}}